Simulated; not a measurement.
{"formula": "CaPdP", "space_group": "P-6m2", "property": "Bader charges", "method": {"name": "r²SCAN, with Bader's analysis of the density", "program": "our DFT code", "known_error": "In our tests on over 100 crystals, our DFT code's and VASP's mean charges of an element differed by 0.01 e in the median, and by about 0.3 e at most, in perchlorates, where our DFT code's match a calculation with all the electrons."}, "notes": ["A Bader charge is not an oxidation state: in a salt it's usually smaller, and in an alloy it also counts how the atoms share the space.", "Our own script averages the atoms' charges, and gives any maximum of the density on a bond between two like atoms of a non-metal or metalloid to those atoms.", "Electrons between the atoms, as in an electride, count as an atom's unless the density has a maximum there."], "caution": "The crystal's structure or ground state is in some doubt; see the notes after the results.", "values": {"mean_charges_e": {"Ca": 1.46, "Pd": -0.59, "P": -0.86}, "mean_basin_volumes_Å3": {"Ca": 13.5, "Pd": 22.6, "P": 23.5}}, "structure": {"cell": {"a": 4.07, "c": 12.448}, "sites": [["Ca", "1a", 0, 0, 0], ["Ca", "2g", 0, 0, 0.3337], ["Pd", "1d", "1/3", "2/3", 0.5], ["Pd", "2i", "2/3", "1/3", 0.1662], ["P", "1f", "2/3", "1/3", 0.5], ["P", "2h", "1/3", "2/3", 0.1663]], "relaxed_in": "r²SCAN", "starting_structure": "a calculated one from the Alexandria database"}, "ground_state": {"method": "r²SCAN", "program": "our DFT code", "energy_above_hull_meV_per_atom": 11, "magnetic_order": "none"}, "notes_on_the_results": {"notes": ["The remaining notes are on the crystal's structure and ground state.", "The crystal lies 11 meV per atom above another structure of this formula, one built by analogy with a form of CaPtP, in space group Pmc2_1."]}, "run_times": {"this_property": ["Our DFT code, r²SCAN single point with Bader charges (9 atoms, 576 k-points): 35 s on 4 vCPUs (Intel Xeon)."]}}